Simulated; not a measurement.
{"formula": "LiAsSe2", "space_group": "Cc", "property": "point defect", "of": {"defect": "Co on Li's site"}, "method": {"name": "DD-RSH-CAM supercell at one k-point, with the atoms held where r²SCAN left them after a search in PBEsol, and corrected for its size", "program": "VASP 6.6.1, with our DFT code for the band gap and the permittivities, our DFT code for the step to the valence-band top, and pydefect 0.10.1 for the correction", "known_error": "Only four levels of V to Ni in semiconductors were checked, which were 0.5 eV from measured ones on average and up to 1.2. Any check of this hybrid's levels against measurement, here or in the notes, used r²SCAN's step from the supercell's highest filled level to the valence-band top. None was repeated with the hybrid's own step, which is used here. That step is calculated in our DFT code, and is taken to be the same in VASP."}, "notes": ["Charges from +4 to 0 were calculated, in a supercell of 48 atoms whose images lie 10.7 Å apart. There, at one mean-value k-point, away from Γ, VASP relaxed 29 defect structures with PBEsol, and then, with r²SCAN, the best at each charge that the defect held. A relaxation stops, often at its first step in the second functional, once it is predicted to gain under 4 meV more in the first or 8 meV in the second, and that gain is counted. One that runs out of steps may have up to 50 meV left. The size correction (after Kumagai and Oba) uses a static permittivity of 10.9 to 18.7 by axis.", "Only the nearest neighbours are listed, so longer bonds may be left out."], "caution": "Some of these results are doubtful; see the notes after them.", "values": {"host_band_gap_eV": 1.39, "stable_charges": [1, 0], "further_charges_may_be_stable": true, "transition_levels": [{"charges": "+1/0", "above_valence_band_eV": null, "below_conduction_band_eV": null}]}, "structure": {"cell": {"a": 12.48, "b": 5.612, "c": 5.637, "beta": 112.72}, "sites": [["Li", "4a", 0, 0.2323, 0], ["As", "4a", 0.2155, 0.283, 0.6711], ["Se", "4a", 0.0136, 0.2634, 0.5193], ["Se", "4a", 0.2574, 0.2869, 0.2768]], "relaxed_in": "r²SCAN", "starting_structure": "a measured one from the Crystallography Open Database"}, "ground_state": {"method": "r²SCAN", "program": "our DFT code", "energy_above_hull_meV_per_atom": 0, "magnetic_order": "none"}, "notes_on_the_results": {"notes": ["VASP then ran DD-RSH-CAM on four of the defect's structures and on the perfect cell, with the atoms held. Those are the states that were stable in r²SCAN or might become so, with any other spin that lay lowest in PBEsol but that neither of the two could hold, and the hybrid hasn't tested any other charge. The valence-band top is the perfect cell's highest level, moved by DD-RSH-CAM's own step from its k-point to the true top, and the gap of 1.4 eV is DD-RSH-CAM's by our DFT code. The step from the perfect cell's highest filled level to the valence-band top is 0.14 eV, by two DD-RSH-CAM runs in our DFT code on r²SCAN's structures: the perfect supercell at its one k-point, and the crystal's own cell on a k-mesh. Having only one k-point shifts that level, usually downwards through the exact exchange, and counting the step from it cancels that error. DD-RSH-CAM's share of exact exchange falls from 100% at short range to 11% at long range, which is the inverse of the crystal's electronic permittivity, and is half way between at 0.4 Å.", "A carrier is widely spread in the hybrid. In so small a cell its exchange with itself and the size correction then make its level too deep, so that isn't settled.", "As the Fermi level rises through the gap, the defect's charge goes from +1 to 0. (+1/0) isn't settled, and came out 1.31 eV above the valence-band top and 0.08 eV below the conduction-band bottom. No negative state was found to be stable in the gap.", "Counting from the valence-band top, the study from r²SCAN's energies, in HSE06's gap of 1.3 eV, has (+2/+1) at 0.09 eV; (+1/0) at 1.12 eV. That puts (+2/+1) 1.19 eV and (+1/0) 0.17 eV below HSE06's conduction-band bottom.", "At a charge of +1, with three unpaired electrons and 97% of the atoms' spin on one Co, it has 6 Se at 2.52 to 3.01 Å, where Li had 6 Se at 2.79 to 3.00 Å. At a charge of 0, with two unpaired electrons and 83% of the atoms' spin on one Co, it has 6 Se at 2.50 to 2.87 Å, where Li had 6 Se at 2.79 to 3.00 Å.", "At a charge of 0, DD-RSH-CAM leaves a force of 0.8 eV/Å, net of any in the perfect cell, on an atom, so that state might gain up to some tenths of an eV by relaxing. At a charge of 0 a carrier has a wide orbital, which in so small a cell gains up to 0.19 eV too much by exchange with itself, so it may be bound that much less.", "Where Co has a partly filled d or f shell, its levels are less sure, since its structures and spins come from semilocal functionals, and a hybrid too can misplace such a shell. No run was made at a negative charge, since the search stops where PBEsol shows no level of the defect's own for more electrons, so such a state isn't ruled out.", "The remaining notes are on the crystal's structure and ground state.", "Learned potentials relaxed some other structures of this formula and put them higher, and DFT didn't calculate them, so one may still be lower.", "At its size, the gap in r²SCAN is typically 20 to 40% too narrow, by our tests, and can be under half the real one."]}, "run_times": {"this_property": ["Our DFT code, r²SCAN DFPT permittivity and Born charges with their ground state (8 atoms, 128 k-points, 432-point k-mesh for the density and further k-points of its own for the field's response): 2.6 min on 16 vCPUs (AMD EPYC).", "Our DFT code, RPA@r²SCAN dielectric matrix at one q-point with its ground state (8 atoms, 4 k-points, 759 empty bands, 150 eV screening cutoff): 12 s on 16 vCPUs (AMD EPYC).", "Our DFT code, DD-RSH-CAM single point (8 atoms, 100 k-points): 98 s on 16 vCPUs (AMD EPYC).", "Our DFT code, DD-RSH-CAM's screened stand-in single point with band energies (8 atoms, 100 k-points, bands at 3 k-points): 2.2 min on 16 vCPUs (AMD EPYC).", "Our DFT code, r²SCAN single point (8 atoms, 48 k-points): 11 s on 4 vCPUs (AMD EPYC).", "Our DFT code, HSE06 single point with band energies (8 atoms, 100 k-points, bands at 3 k-points): 2.2 min on 16 vCPUs (AMD EPYC).", "Our DFT code, r²SCAN single point with band energies (8 atoms, 5×5×5 k-mesh, bands at 4 k-points): 14 s on 4 vCPUs (AMD EPYC).", "Our DFT code, r²SCAN DFPT Γ-point phonons, permittivity and Born charges with their ground state (8 atoms, 128 k-points, 432-point k-mesh for the density and further k-points of its own for the field's response): 2.6 min on 16 vCPUs (AMD EPYC).", "pydefect, finite-size charge corrections, 37 runs: 2 to 4 s each on 4 vCPUs (AMD EPYC), summing to 1.8 min.", "Our DFT code, DD-RSH-CAM single point of the perfect supercell for the step to the valence-band top (48 atoms, 1 k-point): 16 s on 16 vCPUs (Intel Xeon).", "Our DFT code, DD-RSH-CAM single point with band edges for the step to the valence-band top (8 atoms, 125 k-points): 24 s on 16 vCPUs (Intel Xeon).", "Its runs, timed or not, include those on the perfect crystal, and the semilocal search for the defect's structures."]}}